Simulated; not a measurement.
{"fragment": "O", "formula": "O", "covered_by": "CO*, 4 in the cell, or 3.9 a nm²", "face": "Ru(0001)", "about": "Part of a network of reactions for the thermal atomic layer deposition of Ru on itself. The slab was cut from the crystal at rev-vdW-DF2's lattice (a = 2.711, c = 4.276 Å), and is 6.4 Å thick, with its lowest 50% of atoms held. In rev-vdW-DF2's tests of this slab with Cl, CO and an adatom, a finer k-mesh than the energies' moved an energy of adsorption by up to 0.01 eV (0.5%), a wider cell (where the site was the same) by 0.01 eV (0.6%), and more held layers by 0.07 eV (3.3%), where the percentages are of those energies' mean size.", "method": "Plane-wave PAW DFT in our DFT code. rev-vdW-DF2 made the structures and vibrations, from starts that learned potentials proposed, and r²SCAN+rVV10, optB88-vdW and RPBE are single points on those structures. optB88-vdW is close kin to rev-vdW-DF2, so their agreement shows little. RPBE has no dispersion, so it binds large fragments too weakly, to the slab and to each other. A star marks what is adsorbed. Energies are electronic, with no zero-point energy unless they say so. PET-MAD ran with D3 dispersion. The slab is Ru64, with its lowest 32 atoms held, in a cell of 1.02 nm² by 22.5 Å, with a dipole correction. Its k-mesh is 2×2 shifted for structures and 3×3 shifted for energies, which are extrapolated from a Gaussian smearing of 0.2 eV. Each energy had a search for lower electronic states. rev-vdW-DF2's also tested for a magnet, and the other methods have spin only where it found one. In a bond or a structure the slab's atoms are marked (s) and the layer's (l), and z is from the slab's highest atom under the layer alone. Atoms count as bonded within 1.22 times the sum of their covalent radii plus 0.1 Å, and hollows of different stacking aren't told apart. Wavenumbers are with the slab held still, so by the reduced mass the stretch of a bond to one of its atoms is too low, by up to about half where that atom is much the lighter. The layer is held still too, so the stretch of a heavy atom's bond to one of its light atoms can be several times too low. The layer's copies are spectators, and whatever the equation names is added to them. Every structure has that same count, which stay whole on the slab but are arranged anew, and its energy is taken against the layer alone, as its own search arranged it, which needn't be the lowest way. What is added can squeeze the spectators into the rest of a small cell, which can cost more than on a wide face at this coverage. Only a metal atom that is added, bare or in a complex, may bond to spectators, and not if one of its ligands is their like. Any other bond to one counts as another species, and so as another step. Whether such a layer would form, or last at a process's temperature, isn't tested here.", "the_layer_alone_in_rev-vdW-DF2": {"copies_by_their_bonds": {"C to 1 Ru": 4}}, "known_errors": ["Against 9 binding energies of H, O and small molecules on Ru, Rh and Ir, derived from measurements, the mean absolute error was 0.33 eV (29% of the mean size) in rev-vdW-DF2, 0.49 (43%) in r²SCAN+rVV10, 0.33 (29%) in optB88-vdW and 0.29 (25%) in RPBE. In rev-vdW-DF2, all of them were too strong. RPBE's error is mostly that of NH₃ and two alkanes, which it binds too weakly or not at all. In rev-vdW-DF2, 7 differences between them of over 0.2 eV (0.61 on average) were 25% off, and 100% had the right sign. So rev-vdW-DF2 missed our pass mark (0.2 eV and 25%, with differences under 50% off and 85% right in sign). Trends between faces are barely tested. No measured case had a halogen, a precursor or a large ligand, or was on Mo or a compound.", "That check is of clean faces. Among spectators only two values were checked, water's binding among O on Ru and CO's barrier to burning among O on Rh (with 0.44 of a layer, against the measured 0.5), and the mean absolute error was 0.18 eV (20% of the mean size) in rev-vdW-DF2, 0.33 (37%) in r²SCAN+rVV10, 0.18 (21%) in optB88-vdW and 0.27 (30%) in RPBE. These are too few for a pass.", "A lower arrangement may exist. A fragment that is no step's reactant has seldom had such a start.", "Of 161 random states and tops on covered faces, a search twice as long from another seed found one lower by over 0.1 eV for 29 (18%), by 1.12 eV at most, and only a higher one for 25. It found one for 1 of the 2 that had none.", "In 14 random cases with no spin in the narrower cells, VASP's r²SCAN+rVV10 gave the saddles' heights over their two ends within 0.008 eV of this program's on average (1.0% of their mean size), and 0.04 eV at worst."], "search": "The learned potential PET-MAD relaxed 56 starts, and then 32 changes to the lowest. Another learned potential relaxed the lowest again. DFT relaxed 4 of the proposed structures.", "reaction": "H2O(g) → O* + H2(g)", "its_energy_eV": {"covered": {"rev-vdW-DF2": -0.54, "r²SCAN+rVV10": -0.6, "optB88-vdW": -0.59, "RPBE": 0.0, "range": "0.60 eV, 139% of their mean size (0.06 eV without RPBE)", "signs": "too near zero to tell"}, "clean": {"rev-vdW-DF2": -0.63, "r²SCAN+rVV10": -0.72, "optB88-vdW": -0.68, "RPBE": -0.18}}, "rise_from_the_clean_face_eV": {"rev-vdW-DF2": 0.09, "r²SCAN+rVV10": 0.12, "optB88-vdW": 0.1, "RPBE": 0.19, "range": "0.10 eV, 80% of their mean size (0.03 eV without RPBE)", "signs": "agree"}, "in_rev-vdW-DF2": {"bonded": "O to 3 Ru", "bonded_on_the_clean_face": "O to 3 Ru", "bonds_to_the_slab_Å": {"O1–Ru(s)": [1.98, 2.0, 2.0]}, "bader_charge_e": -0.86, "work_function_eV": {"the_layer_alone": 5.94, "with_it": 5.97}, "wavenumbers_cm-1": "379 400 472", "to_the_nearest_spectators_Å": ["O1–C(l) 3.34", "O1–C(l) 4.16", "O1–C(l) 5.70"], "structure_Å": "O1 0.00 0.00 1.06; Ru(s) -1.42 -0.80 -0.06; Ru(s) 1.43 -0.83 -0.06; Ru(s) 0.00 1.66 -0.06; C(l) 2.79 1.64 1.88; C(l) -2.52 -3.21 1.88; C(l) 1.34 -5.48 1.89"}, "run_times": ["a search for a fragment's layers with the learned potential PET-MAD (104 atoms): 2,716 s on 16 vCPUs (AMD EPYC).", "anneals by molecular dynamics, and relaxations with a learned potential, and not DFT (72 atoms): 202 s on one shared H100.", "relaxations with a learned potential, and not DFT, 2 runs (72 to 73 atoms): 1 to 4 s each on one shared H100.", "rev-vdW-DF2 relaxation of a slab in our DFT code, 8 runs (72 to 73 atoms): 74 to 416 s each on 16 vCPUs (AMD EPYC, Intel Xeon).", "rev-vdW-DF2 single point on a slab in our DFT code, with a search for lower electronic states, 3 runs (72 to 73 atoms): 20 to 278 s each on 16 vCPUs (AMD EPYC, Intel Xeon).", "a search for a fragment's poses with the learned potential PET-MAD (65 atoms): 27 s on 16 vCPUs (AMD EPYC).", "a search for a fragment's poses among spectators with the learned potential PET-MAD (73 atoms): 120 s on 16 vCPUs (AMD EPYC).", "r²SCAN+rVV10 single point on a slab in our DFT code, with a search for lower electronic states, 2 runs (72 to 73 atoms): 102 to 538 s each on 16 vCPUs (AMD EPYC, Intel Xeon).", "optB88-vdW single point on a slab in our DFT code, with a search for lower electronic states, 2 runs (72 to 73 atoms): 41 s each on 16 vCPUs (AMD EPYC).", "RPBE single point on a slab in our DFT code, with a search for lower electronic states, 2 runs (72 to 73 atoms): 32 to 127 s each on 16 vCPUs (AMD EPYC, Intel Xeon).", "rev-vdW-DF2 force constants of an adsorbate by finite differences in our DFT code (73 atoms): 86 s on 16 vCPUs (AMD EPYC)."]}